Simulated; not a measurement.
{"material": "Im-3m Cr(111) on P6₃/mmc Ti₃AlC₂(0001)", "family": "joints between two conductors", "design": {"substrate": "Ti3AlC2", "film": "Cr", "fit": 1}, "method": "One abrupt interface between two stoichiometric slabs in vacuum, at 0 K, with the film strained to the substrate. Indices are on the axes of each space group's standard setting. Each crystal was relaxed beforehand in r²SCAN+rVV10 in VASP. The learned potential PET-MAD ranked its faces and endings, and with D3 chose the arrangement, and but for magnetic metals and some other magnets set the film's thinning and inner displacements and each slab's far face, which DFT holds as they are. r²SCAN+rVV10 in our DFT code (PAW, 480 eV, dipole correction) relaxed up to 6 Å on each side of the interface, and the same atoms of each slab alone, for up to three pairs of endings. The values are those of the pair with the highest work of separation less the cost of its two cuts, which is the potential's less what the bare slabs gain in DFT.", "check_against_measurements": {"summary": "The works were compared with published values for 30 pairs. The 6 pairs of solid elements, whose values rest on estimated surface energies, were 0.27 J/m² off (root mean square), but the 24 of a metal on a carbide, nitride or boride, mostly measured as liquid drops and then raised by 28% (the median by which the solid metals' calculated surface energies exceed their liquids' measured surface tensions), were 1.3 J/m² too high on average, and their differences hardly beat predicting none (1.15 against 1.26 J/m²). The work functions of 41 faces, nearly all of elements, were 0.31 eV off, and 0.11 eV too low on average. Works between other compounds, and the distance, are unchecked. About a fifth of the library was added after this comparison: most of its magnets, ordered alloys and semimetals, every crystal of over 24 atoms, and those with Pr, Nd or a noble gas.", "properties": {"work of separation": {"bar": "missed, with an error in a change of 1.18 J/m², against a bar of 0.45 and 1.44 for predicting no change", "least_change_taken_as_resolved": "1.45 J/m²"}, "contact potential": {"bar": "missed, with an error in a change of 0.41 eV, against a bar of 0.30 and 0.82 for predicting no change", "least_change_taken_as_resolved": "0.45 eV"}}}, "warnings": ["r²SCAN makes chromium's moments several times too large, and its real order is a spin-density wave, so these values needn't be real chromium's.", "Chromium's calculated lattice constant is 2.3% over the measured one, so the strains aren't real chromium's.", "Nothing tests how far the two crystals would react in time, or whether this interface could be grown. Other faces, endings or oxygen contents can give very different values."], "substrate": {"formula": "Ti3AlC2", "space_group": "P6_3/mmc", "lattice_lengths_A": [3.067, 3.067, 18.604], "face": "(0001)", "cells_in_the_ending": 1, "outer_planes_before_relaxing": "Al, Ti at 2.3 Å", "on_the_relaxed_bare_face": "each element's outermost atom lies at a depth of 0.0 Å for Al, 2.2 Å for Ti and 3.3 Å for C", "bare_work_function_eV": 4.38}, "film": {"formula": "Cr", "space_group": "Im-3m", "lattice_lengths_A": [2.951, 2.951, 2.951], "face": "(111)", "cells_in_the_ending": 1, "outer_planes_before_relaxing": "Cr, Cr at 0.9 Å, Cr at 1.7 Å, Cr at 2.6 Å", "space_group_note": "The group is that without the spins. The cell was relaxed in a magnetic order of lower symmetry.", "note": "The lattice lengths are the unstrained crystal's, and the bare levels the strained film's.", "bare_work_function_eV": 3.68}, "fit": "4 cells of Cr(111) on 7 of Ti₃AlC₂(0001), with [01-1] along [5-4-10], in 57.0 Å² and 140 atoms; the film is strained by −2.8% and −2.8% in the plane and +3.0% along its normal", "values": {"work_of_separation_J_per_m2": 4.11, "shortest_distance_across_A": 2.51, "contact_potential_eV": -0.7}, "standard_errors": {}, "definitions": {"work_of_separation_J_per_m2": "The energy to part the interface into two relaxed slabs, with the film still strained.", "shortest_distance_across_A": "The shortest distance between an atom of the substrate and one of the film.", "contact_potential_eV": "The film's work function less the substrate's, on the bare faces that join."}, "search": ["the learned potential PET-MAD, with D3's dispersion, relaxed 32 placings of 2 pairs of endings, and has a work of separation of 4.39 J/m² for this one", "Ti₃AlC₂ ends, before relaxing and in one cell of its face, in Al, Ti at 2.3 Å", "Cr ends, before relaxing and in one cell of its face, in Cr, Cr at 0.9 Å, Cr at 1.7 Å, Cr at 2.6 Å", "the potential has no spin, and was given V in place of Cr", "in the search, magnetic Cr kept its bulk's structure throughout"], "other_endings": ["in the same DFT with Ti₃AlC₂ ending in Ti, C at 1.1 Å, Ti at 2.4 Å, which ranks 0.42 J/m² behind: contact potential −1.13 eV and work of separation 3.68 J/m², with a bare work function of 4.81 eV for Ti₃AlC₂ and Cr–Ti nearest across (its joined cell's furthest atom, of Cr, moved 0.34 Å)"], "bonding": "shortest distance across 2.51 Å (Cr–Al, the film's atom first); contacts within 1.17 times their covalent radii and 0.7 Å of both atoms' shortest: Cr–Al 49.1 per nm² at 2.51–3.00 Å", "magnetism": ["bulk Cr is antiferromagnetic, with 2.7 µB on Cr, which came lowest from 3 collinear starts in VASP's r²SCAN before it was relaxed, by 293 meV for each magnetic atom; longer and non-collinear orders weren't tried, and the real crystal's may differ", "in our DFT code's spheres, which differ from VASP's, its magnetic atoms nearest the interface have 2.2 to 2.7 µB on Cr, against 2.8 to 3.2 µB on Cr at the bare face; inside the slab they have 2.3 µB on Cr", "Cr's cells are counted as magnetic ones, and its slab's moments needn't cancel", "with spins started as in the bulk, the joined cell has −4.6 µB, and its parts −1.0"], "moments_of_the_structures_atoms_bohr_magnetons": [-0.46, 0.06, -0.03, -0.0, 0.05, -0.0, -0.0, -0.0, 0.0, -0.0, -0.02, 0.02, -0.46, 0.06, -0.03, -0.0, 0.05, -0.0, -0.0, -0.0, 0.0, 0.0, -0.01, 0.02, -0.46, 0.06, -0.03, -0.0, 0.05, -0.0, -0.0, -0.0, 0.0, -0.0, -0.01, 0.02, -0.46, 0.06, -0.03, -0.0, 0.05, -0.0, -0.0, -0.0, 0.01, -0.0, 0.09, 0.01, -0.46, 0.06, -0.03, -0.0, 0.05, -0.0, -0.0, -0.0, 0.02, 0.0, -0.01, -0.02, -0.46, 0.06, -0.03, -0.0, 0.05, -0.0, -0.0, -0.0, 0.01, -0.0, -0.02, 0.01, -0.47, 0.06, -0.03, -0.0, 0.05, -0.0, -0.0, -0.0, 0.01, 0.0, -0.02, 0.01, -3.13, 2.91, -2.33, 2.49, -2.34, 2.36, -2.29, 2.27, -2.28, 2.27, -2.26, 2.3, -2.23, 2.63, -3.13, 2.91, -2.34, 2.49, -2.33, 2.36, -2.29, 2.29, -2.28, 2.24, -2.29, 2.3, -2.21, 2.74, -3.13, 2.91, -2.34, 2.49, -2.34, 2.36, -2.29, 2.29, -2.28, 2.26, -2.29, 2.3, -2.23, 2.74, -3.13, 2.91, -2.34, 2.49, -2.33, 2.36, -2.29, 2.28, -2.31, 2.27, -2.29, 2.49, -2.23, 2.74], "structure": {"cell_A": [[-1.533, 7.968, 0.0], [-6.134, -5.312, 0.0], [0.0, 0.0, 43.2]], "symbols": "Ti C Ti C Ti Al Ti C Ti C Ti Al Ti C Ti C Ti Al Ti C Ti C Ti Al Ti C Ti C Ti Al Ti C Ti C Ti Al Ti C Ti C Ti Al Ti C Ti C Ti Al Ti C Ti C Ti Al Ti C Ti C Ti Al Ti C Ti C Ti Al Ti C Ti C Ti Al Ti C Ti C Ti Al Ti C Ti C Ti Al Cr Cr Cr Cr Cr Cr Cr Cr Cr Cr Cr Cr Cr Cr Cr Cr Cr Cr Cr Cr Cr Cr Cr Cr Cr Cr Cr Cr Cr Cr Cr Cr Cr Cr Cr Cr Cr Cr Cr Cr Cr Cr Cr Cr Cr Cr Cr Cr Cr Cr Cr Cr Cr Cr Cr Cr", "substrate_atoms": 84, "positions_from_the_learned_potential_A": [[-3.07, -1.77, 7.06], [-4.6, -0.89, 8.1], [-4.6, -2.65, 9.42], [-3.07, -1.77, 10.69], [-4.6, -0.89, 11.77], [-4.6, -2.66, 14.05], [-4.6, -0.89, 16.33], [-3.07, -1.77, 17.41], [-4.6, -2.67, 18.69], [-4.6, -0.89, 19.95], [-3.08, -1.73, 21.01], [-5.29, -3.0, 23.61], [-4.6, 0.89, 7.06], [-6.13, 1.77, 8.1], [-6.14, 0.0, 9.42], [-4.6, 0.89, 10.69], [-6.13, 1.77, 11.77], [-6.13, 0.0, 14.05], [-6.13, 1.77, 16.33], [-4.6, 0.89, 17.41], [-6.15, 0.01, 18.69], [-6.15, 1.77, 20.02], [-4.63, 0.86, 21.0], [-6.08, 0.77, 23.61], [-1.53, 0.89, 7.06], [-3.07, 1.77, 8.1], [-3.07, 0.0, 9.42], [-1.53, 0.89, 10.69], [-3.07, 1.77, 11.77], [-3.07, 0.0, 14.05], [-3.07, 1.77, 16.33], [-1.53, 0.89, 17.41], [-3.05, 0.01, 18.69], [-3.08, 1.76, 19.95], [-1.57, 0.94, 21.15], [-2.42, -0.44, 23.61], [-3.07, 3.54, 7.06], [-4.6, 4.43, 8.1], [-4.6, 2.66, 9.42], [-3.07, 3.54, 10.69], [-4.6, 4.43, 11.77], [-4.6, 2.66, 14.05], [-4.6, 4.43, 16.33], [-3.07, 3.54, 17.41], [-4.62, 2.66, 18.69], [-4.61, 4.45, 19.95], [-3.07, 3.54, 20.96], [-3.56, 2.01, 23.14], [-6.14, 3.54, 7.06], [-6.13, -3.54, 8.1], [-0.0, 0.0, 9.42], [-6.13, 3.54, 10.69], [-6.13, -3.54, 11.77], [0.0, 0.0, 14.05], [-6.13, -3.54, 16.33], [-6.13, 3.54, 17.41], [-0.0, 0.0, 18.75], [-6.12, -3.55, 20.02], [-6.07, 3.54, 21.14], [-7.66, 2.65, 23.11], [-6.14, -1.77, 7.06], [-1.53, 4.43, 8.1], [-1.54, 2.66, 9.42], [-6.13, -1.77, 10.69], [-1.53, 4.43, 11.77], [-1.53, 2.66, 14.05], [-1.53, 4.43, 16.33], [-6.13, -1.77, 17.41], [-1.53, 2.64, 18.69], [-1.51, 4.42, 19.95], [-6.1, -1.77, 21.0], [-1.51, 3.87, 23.14], [-1.53, 6.2, 7.06], [-1.53, -0.89, 8.1], [-3.07, 5.31, 9.42], [-1.53, 6.2, 10.69], [-1.53, -0.89, 11.77], [-3.07, 5.31, 14.05], [-1.53, -0.89, 16.33], [-1.53, 6.2, 17.41], [-3.06, 5.32, 18.69], [-1.53, -0.87, 20.02], [-1.57, 6.14, 21.14], [-4.14, 4.73, 23.14], [-3.83, 1.32, 36.14], [-4.6, -0.89, 35.26], [-6.13, 0.88, 34.39], [-3.83, 1.32, 33.51], [-4.6, -0.89, 32.63], [-6.13, 0.88, 31.75], [-3.83, 1.32, 30.87], [-4.6, -0.89, 30.0], [-6.13, 0.88, 29.12], [-3.83, 1.32, 28.24], [-4.6, -0.89, 27.36], [-6.13, 0.88, 26.49], [-3.83, 1.32, 25.61], [-4.6, -0.89, 24.73], [-7.66, 2.65, 36.14], [-2.3, 5.75, 35.26], [-2.3, -0.45, 34.39], [-7.66, 2.65, 33.51], [-2.3, 5.75, 32.63], [-2.3, -0.45, 31.75], [-7.66, 2.65, 30.87], [-2.3, 5.75, 30.0], [-2.3, -0.45, 29.12], [-7.66, 2.65, 28.24], [-2.3, 5.75, 27.36], [-2.3, -0.45, 26.49], [-7.66, 2.65, 25.61], [-2.3, 5.75, 24.73], [-4.6, 5.31, 36.14], [-5.36, 3.09, 35.26], [-5.36, -3.1, 34.39], [-4.6, 5.31, 33.51], [-5.36, 3.09, 32.63], [-5.36, -3.1, 31.75], [-4.6, 5.31, 30.87], [-5.36, 3.09, 30.0], [-5.36, -3.1, 29.12], [-4.6, 5.31, 28.24], [-5.36, 3.09, 27.36], [-5.36, -3.1, 26.49], [-4.6, 5.31, 25.61], [-5.36, 3.09, 24.73], [-6.9, -1.33, 36.14], [-1.53, 1.77, 35.26], [-3.06, 3.54, 34.39], [-6.9, -1.33, 33.51], [-1.53, 1.77, 32.63], [-3.06, 3.54, 31.75], [-6.9, -1.33, 30.87], [-1.53, 1.77, 30.0], [-3.06, 3.54, 29.12], [-6.9, -1.33, 28.24], [-1.53, 1.77, 27.36], [-3.06, 3.54, 26.49], [-6.9, -1.33, 25.61], [-1.53, 1.77, 24.73]], "relaxed_positions_A": [[-3.07, -1.77, 7.06], [-4.6, -0.89, 8.1], [-4.6, -2.65, 9.42], [-3.07, -1.77, 10.69], [-4.6, -0.89, 11.77], [-4.6, -2.66, 14.05], [-4.6, -0.89, 16.33], [-3.07, -1.77, 17.41], [-4.6, -2.67, 18.69], [-4.6, -0.88, 19.96], [-3.09, -1.75, 21.01], [-5.25, -2.93, 23.59], [-4.6, 0.89, 7.06], [-6.13, 1.77, 8.1], [-6.14, 0.0, 9.42], [-4.6, 0.89, 10.69], [-6.13, 1.77, 11.77], [-6.13, 0.0, 14.05], [-6.13, 1.77, 16.33], [-4.6, 0.89, 17.41], [-6.14, 0.01, 18.69], [-6.15, 1.77, 20.02], [-4.6, 0.87, 21.01], [-6.03, 0.7, 23.59], [-1.53, 0.89, 7.06], [-3.07, 1.77, 8.1], [-3.07, 0.0, 9.42], [-1.53, 0.89, 10.69], [-3.07, 1.77, 11.77], [-3.07, 0.0, 14.05], [-3.07, 1.77, 16.33], [-1.53, 0.89, 17.41], [-3.05, 0.0, 18.69], [-3.07, 1.76, 19.96], [-1.56, 0.92, 21.13], [-2.5, -0.43, 23.59], [-3.07, 3.54, 7.06], [-4.6, 4.43, 8.1], [-4.6, 2.66, 9.42], [-3.07, 3.54, 10.69], [-4.6, 4.43, 11.77], [-4.6, 2.66, 14.05], [-4.6, 4.43, 16.33], [-3.07, 3.54, 17.41], [-4.61, 2.66, 18.69], [-4.61, 4.44, 19.95], [-3.07, 3.55, 20.98], [-3.58, 2.05, 23.21], [-6.14, 3.54, 7.06], [-6.13, -3.54, 8.1], [-0.0, 0.0, 9.42], [-6.13, 3.54, 10.69], [-6.13, -3.54, 11.77], [0.0, 0.0, 14.05], [-6.13, -3.54, 16.33], [-6.13, 3.54, 17.41], [0.0, 0.0, 18.73], [-6.12, -3.55, 20.02], [-6.09, 3.56, 21.13], [-7.66, 2.65, 23.2], [-6.14, -1.77, 7.06], [-1.53, 4.43, 8.1], [-1.54, 2.66, 9.42], [-6.13, -1.77, 10.69], [-1.53, 4.43, 11.77], [-1.53, 2.66, 14.05], [-1.53, 4.43, 16.33], [-6.13, -1.77, 17.41], [-1.52, 2.65, 18.69], [-1.52, 4.43, 19.96], [-6.1, -1.75, 21.01], [-1.52, 3.84, 23.21], [-1.53, 6.2, 7.06], [-1.53, -0.89, 8.1], [-3.07, 5.31, 9.42], [-1.53, 6.2, 10.69], [-1.53, -0.89, 11.77], [-3.07, 5.31, 14.05], [-1.53, -0.89, 16.33], [-1.53, 6.2, 17.41], [-3.06, 5.32, 18.69], [-1.52, -0.87, 20.02], [-1.54, 6.16, 21.13], [-4.1, 4.74, 23.21], [-3.82, 1.33, 36.07], [-4.59, -0.88, 35.19], [-6.13, 0.89, 34.32], [-3.82, 1.33, 33.44], [-4.59, -0.88, 32.56], [-6.13, 0.89, 31.68], [-3.82, 1.33, 30.8], [-4.59, -0.89, 29.96], [-6.13, 0.89, 29.09], [-3.82, 1.33, 28.22], [-4.59, -0.89, 27.4], [-6.13, 0.89, 26.52], [-3.84, 1.29, 25.63], [-4.59, -0.89, 24.93], [-7.66, 2.66, 36.07], [-2.29, 5.76, 35.19], [-2.29, -0.44, 34.32], [-7.66, 2.66, 33.44], [-2.29, 5.76, 32.56], [-2.29, -0.44, 31.68], [-7.66, 2.66, 30.8], [-2.29, 5.75, 29.96], [-2.29, -0.44, 29.09], [-7.66, 2.65, 28.24], [-2.29, 5.75, 27.36], [-2.28, -0.45, 26.52], [-7.66, 2.65, 25.71], [-2.28, 5.8, 24.81], [-4.59, 5.31, 36.07], [-5.36, 3.1, 35.19], [-5.36, -3.1, 34.32], [-4.59, 5.31, 33.44], [-5.36, 3.1, 32.56], [-5.36, -3.1, 31.68], [-4.59, 5.31, 30.8], [-5.36, 3.1, 29.96], [-5.36, -3.1, 29.09], [-4.59, 5.31, 28.22], [-5.35, 3.1, 27.36], [-5.37, -3.11, 26.52], [-4.62, 5.34, 25.64], [-5.41, 3.09, 24.81], [-6.89, -1.33, 36.07], [-1.52, 1.77, 35.19], [-3.06, 3.54, 34.32], [-6.89, -1.33, 33.44], [-1.52, 1.77, 32.56], [-3.06, 3.54, 31.68], [-6.89, -1.33, 30.8], [-1.53, 1.77, 29.96], [-3.06, 3.54, 29.08], [-6.9, -1.33, 28.22], [-1.53, 1.77, 27.36], [-3.06, 3.54, 26.43], [-6.86, -1.33, 25.64], [-1.5, 1.73, 24.81]], "largest_force_eV_per_A": 0.062}, "run_times": ["structure search with the learned potential PET-MAD and D3 (140 atoms): 216 s on 16 vCPUs (AMD EPYC).", "r²SCAN+rVV10 relaxation of a slab in our DFT code, 4 runs (84 to 140 atoms): 33 to 2,421 s each on 16 vCPUs (AMD EPYC, Intel Xeon).", "r²SCAN+rVV10 single point of a slab in our DFT code, 2 runs (140 atoms): 488 to 799 s each on 60 vCPUs (AMD EPYC, Intel Xeon).", "r²SCAN+rVV10 single point of a slab in our DFT code, 3 runs (56 to 84 atoms): 35 to 112 s each on 16 vCPUs (Intel Xeon).", "r²SCAN+rVV10 relaxation of a slab in our DFT code (56 atoms): 985 s on 16 vCPUs (Intel Xeon)."]}